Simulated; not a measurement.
{"formula": "Na3BaSr2BiAs2", "space_group": "Amm2", "property": "orbital make-up of the electronic states", "method": {"name": "r²SCAN+rVV10, with Löwdin's projections of the states", "program": "our DFT code", "known_error": "In our tests on 61 crystals, our DFT code and VASP agreed within 0.05 eV on a centre and 1 point on a share nine times in ten, but another choice of orbitals often changes a share by 10 to 60% of itself, and typically moves a centre by 0.1 eV, or by 0.3 for an early metal's d and 0.7 for a metal's p."}, "notes": ["Our DFT code projects the states on free atoms' orbitals, made orthogonal by Löwdin's method, and our own script averages over energy, so counts and shares are approximate.", "A shell's centre is the mean energy of the middle 80% of its filled states, over all its element's atoms, and its marks are the means around their 10% and 90% points. Its count includes its share of the bonds, so a formally empty shell has one too.", "Energies are from the valence-band top, and states are counted down to −17 eV. A shell may have gaps between its marks, so its centre is a mean and needn't be a level. Weight in a distant band can pull a mark far out, and the centre too.", "The shares of the highest filled and the lowest empty state are means over any states that are degenerate with them. Those within 0.3 eV can differ, since a flatter band nearby can outweigh that state.", "The rest of the states lies in shells that aren't named, such as most elements' outer s, or in no orbital, as between the atoms. At the lowest empty state it is so large that the named shells are a poor description. Most metals' empty p shells aren't projected on, so their neighbours' counts and shares take in part of that weight.", "The empty d shells of Ba and Sr are projected on for the shares, and not for the counts.", "The d shells of Ba and Sr are wide enough to take in part of the neighbours' states, so their weight in the filled states can be too high.", "These states are calculated without spin–orbit coupling, which would split Ba 5p and Bi 6p.", "The remaining notes are on the crystal's structure and ground state.", "Without spin–orbit coupling, the gap in r²SCAN+rVV10 of a compound of Pb, Bi or Po can be far wider than the real one, as it is in PbTe and Bi₂Te₃.", "With spin–orbit coupling a gap in r²SCAN+rVV10 is usually too narrow, so it needn't be nearer the real one than the gap without."], "values": {"filled_shells": {"Ba 5p": {"electrons_per_atom": 6.0, "centre_eV": -13.53, "lower_mark_eV": -13.6, "upper_mark_eV": -13.2}, "Bi 6s": {"electrons_per_atom": 1.8, "centre_eV": -9.93, "lower_mark_eV": -10.1, "upper_mark_eV": -9.5}, "Bi 6p": {"electrons_per_atom": 4.8, "centre_eV": -1.35, "lower_mark_eV": -2.4, "upper_mark_eV": -0.5}, "As 4s": {"electrons_per_atom": 1.8, "centre_eV": -9.28, "lower_mark_eV": -9.4, "upper_mark_eV": -9.1}, "As 4p": {"electrons_per_atom": 4.9, "centre_eV": -1.22, "lower_mark_eV": -2.2, "upper_mark_eV": -0.6}}, "shares_within_0.3_eV_of_the_valence_band_top_percent": {"Bi 6p": 76, "As 4p": 10, "Sr 4d": 7, "Ba 5d": 4, "the rest": 3}, "shares_within_0.3_eV_of_the_conduction_band_bottom_percent": {"Sr 4d": 34, "Ba 5d": 28, "As 4s": 4, "Bi 6s": 3, "As 4p": 3, "Bi 6p": 1, "the rest": 26}, "shares_of_the_highest_filled_state_percent": {"Bi 6p": 75, "As 4p": 15, "Sr 4d": 6, "Ba 5d": 3, "the rest": 2}, "shares_of_the_lowest_empty_state_percent": {"Sr 4d": 15, "As 4s": 13, "Bi 6s": 12, "Ba 5d": 6, "As 4p": 1, "the rest": 53}}, "structure": {"cell": {"a": 4.758, "b": 14.031, "c": 7.978}, "sites": [["Na", "2a", 0, 0, 0], ["Na", "4d", 0, 0.127, 0.3768], ["Ba", "2b", 0.5, 0, 0.6871], ["Sr", "4e", 0.5, 0.2152, 0.0389], ["Bi", "2b", 0.5, 0, 0.2458], ["As", "4d", 0, 0.1711, 0.7546]], "relaxed_in": "r²SCAN+rVV10", "starting_structure": "a calculated one from the Open Quantum Materials Database"}, "ground_state": {"method": "r²SCAN+rVV10", "program": "our DFT code", "energy_above_hull_meV_per_atom": 24, "magnetic_order": "none"}, "notes_on_the_results": {"notes": ["The highest energy at which Ba 5p holds most of the states is −13.32 eV, and the next band begins 3.15 eV above that."]}, "run_times": {"this_property": ["Our DFT code, r²SCAN+rVV10 single point with density of states, 2 runs (9 atoms, 96 k-points, 768-point k-mesh for the density of states): 18 to 24 s each on 16 vCPUs (AMD EPYC).", "Of these, the runs added for the analysis of the shells (methods run: r²SCAN+rVV10) used 4.8 vCPU-minutes.", "Of these, the runs added for the analysis of the band edges (methods run: r²SCAN+rVV10) used 6.4 vCPU-minutes.", "A calculation may also rest on runs that weren't added for it."]}}